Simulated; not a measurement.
{"material": "AgNbO₃/KTa₀.₅Nb₀.₅O₃ on AgNbO₃(001)", "family": "junctions of perovskite oxides", "design": {"substrate": "AgNbO3", "face": "001", "first": "AgNbO3", "second": "KTa0.5Nb0.5O3"}, "junction": "AgNbO₃/KTa₀.₅Nb₀.₅O₃ on AgNbO₃(001)", "structure": "perovskite", "substrate": "AgNbO₃", "face": "(001)", "method": {"program": "dft", "version": "0.2.0 for most permittivities and relaxations of superlattices", "settings": "PAW at 520 eV. Each layer is relaxed in r²SCAN as a strained bulk crystal. Its band edges are those of a dielectric-dependent hybrid, which is PBE0 with its share of exact exchange set once to the inverse of the layer's electronic permittivity in r²SCAN. r²SCAN adds the shifts from a finer k-mesh and from spin–orbit coupling. The potentials at the atoms of an r²SCAN superlattice line up the two layers, whose middles are held while the interfaces relax, and the barriers are the mean of its two interfaces'."}, "check_against_measurements": {"summary": "The barrier for holes was compared with five measured junctions (Schafranek et al., 2011; Treske et al., 2015; Baniecki et al., 2017; Kim et al., 2019; Hoffmann et al., 2026), which are too few for a verdict. Two of the five are photoemission values that their authors think 0.3 and 0.4 eV too small, and two more junctions were left out since laboratories disagree. Its mean error was 0.58 eV in a value, more than the measured values' mean size of 0.34 eV, and 0.43 eV in a change between two junctions, which beats predicting no change (0.73 eV) only through one of the five. Two barriers calculated as 1.1 eV were measured as 0.16 and 0.30 eV, and one calculated as −0.54 eV as 0.15 eV. HSE06, which hadn't been chosen beforehand, did better on the same five, with 0.37 eV in a value and 0.16 eV in a change. The barrier for electrons did worse than predicting no change, with a mean error of 1.2 eV on six junctions, whose values were derived from valence offsets and gaps, or from tunnelling fits that their authors call underestimates (Kim et al., 2017 and 2019; Cho et al., 2021). Alloys and the gaps are unchecked.", "properties": {"barrier for holes": {"bar": "missed, with too few cases, an error in a change of 0.43 eV, against a bar of 0.35 and 0.73 for predicting no change, and an error in a value of 0.58 eV, against a bar of 0.17", "least_change_taken_as_resolved": "0.75 eV"}}, "failed": {"barrier for electrons": "an error in a change of 0.83 eV, against a bar of 0.13 and 0.27 for predicting no change"}}, "warnings": "An alloy is one small ordered cell, the interfaces are undoped, and the atoms don't vibrate. Whether a layer could be grown, or would relax its strain, separate or take another structure, is untested. Each bulk layer keeps a centre of inversion, so a ferroelectric is calculated unpolarised. The superlattice's free planes can polarise. In five junctions with a titanate, barring their moves in the plane changed the r²SCAN line-up by up to 0.05 eV. Relaxed in the DFT code's r²SCAN, eleven alloys' lattice constants lay from 0.1% below to 0.8% above the interpolated ones, so an alloy's strains can be out by that much. Two B cations in equal amounts are in rock-salt order, whose gap may be far from a random alloy's. The layers share an AO plane at one interface and a BO₂ plane at the other, and the barriers are the mean of the two. Those planes leave no charge even where the cations' valences differ, so any electron gas is left out.", "definitions": "The barrier for electrons is the second layer's conduction edge less the first's, and that for holes is the first's valence edge less the second's. Of the four methods, the last is the result, and the only one that the check against measurements speaks of. The substrate only sets the lattice in the plane. Strain is positive under tension, against a lattice that in an alloy is interpolated linearly between calculated ones.", "barriers_from_the_first_layer_into_the_second_eV": {"r²SCAN": {"electrons": 0.161, "holes": 0.586}, "HSE06": {"electrons": 0.189, "holes": 0.47}, "dielectric-dependent hybrid": {"electrons": 0.302, "holes": 0.816}, "that hybrid with spin–orbit coupling": {"electrons": 0.222, "holes": 0.878}}, "calculated_alignment": "straddling (type I)", "layers": [{"material": "AgNbO₃", "is_an_ordered_model_of_an_alloy": false, "strains_along_the_cell_vectors_in_the_plane_percent": [0.0, 0.0], "principal_strains_in_the_plane_percent": [-0.0, -0.0], "strain_along_the_growth_percent": 0.13, "mean_bonds_A": {"Nb–O": 1.994}, "mean_B_O_B_angles_degrees": {"in the plane": 159.8, "across the plane": 162.0}, "electronic_permittivity_r2scan": 7.18, "share_of_exact_exchange": 0.139, "orbitals_of_the_edges_r2scan": {"valence": {"O 2p": 0.429, "Ag 4d": 0.57}, "conduction": {"Nb 4d": 0.999}}, "gap_eV": {"r²SCAN": 1.54, "HSE06": 2.551, "dielectric-dependent hybrid": 2.328, "that hybrid with spin–orbit coupling": 2.263}, "structure_before_relaxing_A": {"symbols": ["O", "O", "O", "O", "O", "O", "O", "O", "O", "O", "O", "O", "Nb", "Nb", "Nb", "Nb", "Ag", "Ag", "Ag", "Ag"], "cell": [[5.555, 0.0, 0.0], [0.0, 5.555, 0.0], [0.0, 0.0, 7.856]], "positions": [[1.249875, 1.527625, -0.196399], [4.027375, 1.249875, 0.196399], [1.527625, 4.305125, -0.196399], [4.305125, 4.027375, 0.196399], [0.277752, 0.0, 1.964], [2.499748, 2.7775, 1.964], [1.249875, 1.527625, 4.124399], [4.027375, 1.249875, 3.731601], [1.527625, 4.305125, 4.124399], [4.305125, 4.027375, 3.731601], [-0.277752, 0.0, 5.892], [3.055252, 2.7775, 5.892], [0.0, 0.0, 0.0], [2.7775, 2.7775, 0.0], [0.0, 0.0, 3.928], [2.7775, 2.7775, 3.928], [2.7775, 0.0, 1.964], [0.0, 2.7775, 1.964], [2.7775, 0.0, 5.892], [0.0, 2.7775, 5.892]]}, "structure_after_relaxing_A": {"symbols": ["O", "O", "O", "O", "O", "O", "O", "O", "O", "O", "O", "O", "Nb", "Nb", "Nb", "Nb", "Ag", "Ag", "Ag", "Ag"], "cell": [[5.555, 0.0, 0.0], [0.0, 5.555, 0.0], [0.0, 0.0, 7.865881]], "positions": [[1.192891, 1.581412, 7.648283], [3.970391, 1.196088, 0.217598], [1.584609, 4.358912, 7.648283], [4.362109, 3.973588, 0.217598], [0.306231, 0.05318, 1.96647], [2.471269, 2.83068, 1.96647], [1.192891, 1.581412, 4.150538], [3.970391, 1.196088, 3.715343], [1.584609, 4.358912, 4.150538], [4.362109, 3.973588, 3.715343], [5.248769, -0.05318, 5.899411], [3.083731, 2.72432, 5.899411], [0.0, -0.0, 0.0], [2.7775, 2.7775, 0.0], [0.0, -0.0, 3.932941], [2.7775, 2.7775, 3.932941], [2.779173, -0.045873, 1.96647], [-0.001673, 2.731627, 1.96647], [2.775827, 0.045873, 5.899411], [0.001673, 2.823373, 5.899411]]}}, {"material": "KTa₀.₅Nb₀.₅O₃", "is_an_ordered_model_of_an_alloy": true, "strains_along_the_cell_vectors_in_the_plane_percent": [-1.63, -1.63], "principal_strains_in_the_plane_percent": [-1.63, -1.63], "strain_along_the_growth_percent": 0.63, "mean_bonds_A": {"Ta–O": 1.978, "Nb–O": 1.98}, "mean_B_O_B_angles_degrees": {"in the plane": 180.0, "across the plane": 180.0}, "electronic_permittivity_r2scan": 5.25, "share_of_exact_exchange": 0.191, "orbitals_of_the_edges_r2scan": {"valence": {"O 2p": 1.0}, "conduction": {"Ta 5d": 0.427, "Nb 4d": 0.568}}, "gap_eV": {"r²SCAN": 2.287, "HSE06": 3.21, "dielectric-dependent hybrid": 3.446, "that hybrid with spin–orbit coupling": 3.363}, "structure_before_relaxing_A": {"symbols": ["O", "O", "O", "O", "O", "O", "O", "O", "O", "O", "O", "O", "Ta", "Nb", "Nb", "Ta", "K", "K", "K", "K"], "cell": [[5.555, 0.0, 0.0], [0.0, 5.555, 0.0], [0.0, 0.0, 8.065096]], "positions": [[1.249875, 1.527625, -0.201629], [4.027375, 1.249875, 0.201629], [1.527625, 4.305125, -0.201629], [4.305125, 4.027375, 0.201629], [0.277748, 0.0, 2.016274], [2.499752, 2.7775, 2.016274], [1.249875, 1.527625, 4.234177], [4.027375, 1.249875, 3.830919], [1.527625, 4.305125, 4.234177], [4.305125, 4.027375, 3.830919], [-0.277748, 0.0, 6.048822], [3.055248, 2.7775, 6.048822], [0.0, 0.0, 0.0], [2.7775, 2.7775, 0.0], [0.0, 0.0, 4.032548], [2.7775, 2.7775, 4.032548], [2.7775, 0.0, 2.016274], [0.0, 2.7775, 2.016274], [2.7775, 0.0, 6.048822], [0.0, 2.7775, 6.048822]]}, "structure_after_relaxing_A": {"symbols": ["O", "O", "O", "O", "O", "O", "O", "O", "O", "O", "O", "O", "Ta", "Nb", "Nb", "Ta", "K", "K", "K", "K"], "cell": [[5.555, 0.0, 0.0], [0.0, 5.555, 0.0], [1.5e-05, 0.0, 8.036699]], "positions": [[1.389036, 1.38953, 8.036601], [4.165404, 1.388951, 0.000104], [1.389611, 4.166049, 8.036595], [4.165979, 4.16547, 9.8e-05], [-1.8e-05, -0.000114, 2.004457], [2.777525, 2.777386, 2.013893], [1.387911, 1.388549, 4.018454], [4.166528, 1.38797, 4.018251], [1.388486, 4.16703, 4.018448], [4.167104, 4.166451, 4.018246], [5.555033, 0.000114, 6.032242], [2.777489, 2.777614, 6.022807], [0.0, 0.0, 0.0], [2.7775, 2.7775, -0.0], [7e-06, 0.0, 4.01835], [2.777507, 2.7775, 4.01835], [2.777377, -6.3e-05, 2.009233], [0.000131, 2.777437, 2.009117], [2.777638, 6.3e-05, 6.027467], [-0.000116, 2.777563, 6.027582]]}}], "superlattice": {"thicknesses_A": {"AgNbO₃": 21.6, "KTa₀.₅Nb₀.₅O₃": 26.1}, "atoms_held": [1, 3, 6, 8, 11, 14, 17, 20, 23, 26, 29, 31, 34, 36, 39, 42, 45, 48, 51, 53, 56, 59, 63, 66, 70, 73, 76, 79, 82, 85, 89, 92, 95, 98, 102, 105, 108, 111, 115, 118], "structure_before_relaxing_A": {"symbols": ["O", "O", "O", "O", "O", "O", "O", "O", "O", "O", "O", "O", "O", "O", "O", "O", "O", "O", "O", "O", "O", "O", "O", "O", "O", "O", "O", "O", "O", "O", "O", "O", "O", "Nb", "Nb", "Nb", "Nb", "Nb", "Nb", "Nb", "Nb", "Nb", "Nb", "Nb", "Ag", "Ag", "Ag", "Ag", "Ag", "Ag", "Ag", "Ag", "Ag", "Ag", "Ag", "O", "O", "O", "O", "O", "O", "O", "O", "O", "O", "O", "O", "O", "O", "O", "O", "O", "O", "O", "O", "O", "O", "O", "O", "O", "O", "O", "O", "O", "O", "O", "O", "O", "O", "O", "O", "O", "O", "O", "Ta", "Ta", "Ta", "Nb", "Nb", "Nb", "Nb", "Nb", "Nb", "Nb", "Ta", "Ta", "Ta", "K", "K", "K", "K", "K", "K", "K", "K", "K", "K", "K", "K", "K"], "cell": [[5.555, 0.0, 0.0], [0.0, 5.555, 0.0], [4.9e-05, 0.0, 47.750444]], "positions": [[1.19294, 1.581412, 47.532846], [1.192891, 1.581412, 7.648283], [1.192891, 1.581412, 15.514164], [3.970391, 1.196088, 8.083479], [3.970391, 1.196088, 15.94936], [1.584658, 4.358912, 47.532846], [1.584609, 4.358912, 7.648283], [1.584609, 4.358912, 15.514164], [4.362109, 3.973588, 8.083479], [4.362109, 3.973588, 15.94936], [0.306231, 0.05318, 1.96647], [0.306231, 0.05318, 9.832351], [0.306231, 0.05318, 17.698232], [2.471269, 2.83068, 1.96647], [2.471269, 2.83068, 9.832351], [2.471269, 2.83068, 17.698232], [1.192891, 1.581412, 4.150538], [1.192891, 1.581412, 12.016419], [1.192891, 1.581412, 19.8823], [3.970391, 1.196088, 3.715343], [3.970391, 1.196088, 11.581224], [3.970391, 1.196088, 19.447105], [1.584609, 4.358912, 4.150538], [1.584609, 4.358912, 12.016419], [1.584609, 4.358912, 19.8823], [4.362109, 3.973588, 3.715343], [4.362109, 3.973588, 11.581224], [4.362109, 3.973588, 19.447105], [5.248769, 5.50182, 5.899411], [5.248769, 5.50182, 13.765292], [3.083731, 2.72432, 5.899411], [3.083731, 2.72432, 13.765292], [3.083731, 2.72432, 21.631173], [0.0, 0.0, -0.0], [5.555, 0.0, 7.865881], [5.555, 0.0, 15.731762], [2.7775, 2.7775, 7.865881], [2.7775, 2.7775, 15.731762], [5.555, 0.0, 3.932941], [5.555, 0.0, 11.798822], [5.555, 0.0, 19.664703], [2.7775, 2.7775, 3.932941], [2.7775, 2.7775, 11.798822], [2.7775, 2.7775, 19.664703], [2.779173, 5.509127, 1.96647], [2.779173, 5.509127, 9.832351], [2.779173, 5.509127, 17.698232], [5.553327, 2.731627, 1.96647], [5.553327, 2.731627, 9.832351], [5.553327, 2.731627, 17.698232], [2.775827, 0.045873, 5.899411], [2.775827, 0.045873, 13.765292], [0.001673, 2.823373, 5.899411], [0.001673, 2.823373, 13.765292], [0.001673, 2.823373, 21.631173], [1.389025, 1.38953, 23.640249], [1.38904, 1.38953, 31.676948], [1.389055, 1.38953, 39.713647], [4.165408, 1.388951, 23.640451], [4.165423, 1.388951, 31.67715], [4.165438, 1.388951, 39.713849], [4.165404, 1.388951, 0.000104], [1.3896, 4.166049, 23.640243], [1.389615, 4.166049, 31.676942], [1.38963, 4.166049, 39.713641], [4.165983, 4.16547, 23.640445], [4.165998, 4.16547, 31.677144], [4.166013, 4.16547, 39.713843], [4.165979, 4.16547, 9.8e-05], [5.554986, 5.554886, 25.644804], [5.555001, 5.554886, 33.681503], [5.555016, 5.554886, 41.718202], [2.777529, 2.777386, 25.65424], [2.777544, 2.777386, 33.690939], [2.777559, 2.777386, 41.727638], [1.387915, 1.388549, 27.658801], [1.38793, 1.388549, 35.6955], [1.387945, 1.388549, 43.732199], [4.166532, 1.38797, 27.658598], [4.166547, 1.38797, 35.695297], [4.166562, 1.38797, 43.731996], [1.38849, 4.16703, 27.658795], [1.388505, 4.16703, 35.695494], [1.38852, 4.16703, 43.732193], [4.167108, 4.166451, 27.658593], [4.167123, 4.166451, 35.695292], [4.167138, 4.166451, 43.731991], [2.2e-05, 0.000114, 21.63589], [3.7e-05, 0.000114, 29.672589], [5.2e-05, 0.000114, 37.709288], [6.7e-05, 0.000114, 45.745987], [2.777493, 2.777614, 29.663154], [2.777508, 2.777614, 37.699853], [2.777523, 2.777614, 45.736552], [5.555004, 0.0, 23.640347], [5.555019, 0.0, 31.677046], [5.555034, 0.0, 39.713745], [2.777504, 2.7775, 23.640347], [2.777519, 2.7775, 31.677046], [2.777534, 2.7775, 39.713745], [2.7775, 2.7775, -0.0], [5.555011, 0.0, 27.658697], [5.555026, 0.0, 35.695396], [5.555041, 0.0, 43.732095], [2.777511, 2.7775, 27.658697], [2.777526, 2.7775, 35.695396], [2.777541, 2.7775, 43.732095], [2.777381, 5.554937, 25.64958], [2.777396, 5.554937, 33.686279], [2.777411, 5.554937, 41.722978], [0.000135, 2.777437, 25.649464], [0.00015, 2.777437, 33.686163], [0.000165, 2.777437, 41.722862], [2.777627, 6.3e-05, 21.631115], [2.777642, 6.3e-05, 29.667814], [2.777657, 6.3e-05, 37.704513], [2.777672, 6.3e-05, 45.741212], [5.554888, 2.777563, 29.667929], [5.554903, 2.777563, 37.704628], [5.554918, 2.777563, 45.741327]]}, "structure_after_relaxing_A": {"symbols": ["O", "O", "O", "O", "O", "O", "O", "O", "O", "O", "O", "O", "O", "O", "O", "O", "O", "O", "O", "O", "O", "O", "O", "O", "O", "O", "O", "O", "O", "O", "O", "O", "O", "Nb", "Nb", "Nb", "Nb", "Nb", "Nb", "Nb", "Nb", "Nb", "Nb", "Nb", "Ag", "Ag", "Ag", "Ag", "Ag", "Ag", "Ag", "Ag", "Ag", "Ag", "Ag", "O", "O", "O", "O", "O", "O", "O", "O", "O", "O", "O", "O", "O", "O", "O", "O", "O", "O", "O", "O", "O", "O", "O", "O", "O", "O", "O", "O", "O", "O", "O", "O", "O", "O", "O", "O", "O", "O", "O", "Ta", "Ta", "Ta", "Nb", "Nb", "Nb", "Nb", "Nb", "Nb", "Nb", "Ta", "Ta", "Ta", "K", "K", "K", "K", "K", "K", "K", "K", "K", "K", "K", "K", "K"], "cell": [[5.555, 0.0, 0.0], [0.0, 5.555, 0.0], [4.9e-05, 0.0, 47.750444]], "positions": [[1.501904, 1.323618, 47.632828], [1.192891, 1.581412, 7.648283], [1.158162, 1.6105, 15.517518], [3.970391, 1.196088, 8.083479], [3.916159, 1.147903, 15.909683], [1.27398, 4.100539, 47.634106], [1.584609, 4.358912, 7.648283], [1.613661, 4.384844, 15.552846], [4.362109, 3.973588, 8.083479], [4.407673, 3.932854, 15.952605], [0.244162, 0.039007, 1.977891], [0.306231, 0.05318, 9.832351], [0.232971, 0.083522, 17.69936], [2.533183, 2.814015, 1.976535], [2.471269, 2.83068, 9.832351], [2.532315, 2.74866, 17.687591], [1.143054, 1.631767, 4.1372], [1.192891, 1.581412, 12.016419], [1.162733, 1.623013, 19.881859], [3.908354, 1.149598, 3.734478], [3.970391, 1.196088, 11.581224], [3.934282, 1.166509, 19.543524], [1.633567, 4.408702, 4.136031], [1.584609, 4.358912, 12.016419], [1.596748, 4.382255, 19.705591], [4.422645, 3.927149, 3.733352], [4.362109, 3.973588, 11.581224], [4.381545, 3.959482, 19.536594], [5.261929, 5.48693, 5.90119], [5.248769, 5.50182, 13.765292], [3.070594, 2.7102, 5.900922], [3.083731, 2.72432, 13.765292], [2.912421, 2.826, 21.650359], [-0.000647, -0.07351, 0.002088], [5.555, 0.0, 7.865881], [5.519366, 0.170433, 15.726455], [2.7775, 2.7775, 7.865881], [2.818044, 2.939367, 15.730927], [5.514273, 0.181158, 3.938481], [5.555, 0.0, 11.798822], [5.535637, 0.172305, 19.667672], [2.81744, 2.958233, 3.939465], [2.7775, 2.7775, 11.798822], [2.79341, 2.940204, 19.654881], [2.736699, 5.574632, 1.944126], [2.779173, 5.509127, 9.832351], [2.706539, 5.632628, 17.698606], [5.593842, 2.796678, 1.943858], [5.553327, 2.731627, 9.832351], [5.629199, 2.864858, 17.720705], [2.741614, 0.111585, 5.915364], [2.775827, 0.045873, 13.765292], [0.035276, 2.889283, 5.915754], [0.001673, 2.823373, 13.765292], [0.017331, 2.880408, 21.680463], [1.365417, 1.413707, 23.588705], [1.38904, 1.38953, 31.676948], [1.390314, 1.391582, 39.708813], [4.139076, 1.37935, 23.681458], [4.165423, 1.388951, 31.67715], [4.166937, 1.392756, 39.717456], [4.32009, 1.597941, 0.104709], [1.378304, 4.171465, 23.632141], [1.389615, 4.166049, 31.676942], [1.390332, 4.168793, 39.708538], [4.154532, 4.182629, 23.724778], [4.165998, 4.16547, 31.677144], [4.166346, 4.168241, 39.717203], [4.009724, 4.37523, 0.105914], [5.583215, 5.574117, 25.649976], [5.555001, 5.554886, 33.681503], [5.5691, 5.560523, 41.716546], [2.752635, 2.774547, 25.661533], [2.777544, 2.777386, 33.690939], [2.763931, 2.784574, 41.727177], [1.388889, 1.394583, 27.676929], [1.38793, 1.388549, 35.6955], [1.387331, 1.402106, 43.753764], [4.167323, 1.394566, 27.65766], [4.166547, 1.38797, 35.695297], [4.169247, 1.399541, 43.70346], [1.387473, 4.172608, 27.668752], [1.388505, 4.16703, 35.695494], [1.396421, 4.183456, 43.753389], [4.167128, 4.174027, 27.650032], [4.167123, 4.166451, 35.695292], [4.170979, 4.174506, 43.703545], [5.466264, -0.082571, 21.653335], [-0.003727, 0.001915, 29.674613], [5.2e-05, 0.000114, 37.709288], [-0.070401, 0.022802, 45.742887], [2.782414, 2.782793, 29.66571], [2.777508, 2.777614, 37.699853], [2.847009, 2.801454, 45.737027], [5.558813, 0.047906, 23.64841], [5.555019, 0.0, 31.677046], [5.553405, -0.000268, 39.712832], [2.799653, 2.832281, 23.646461], [2.777519, 2.7775, 31.677046], [2.773973, 2.777312, 39.713249], [2.773886, 2.703992, 0.003551], [5.559348, 0.013296, 27.663305], [5.555026, 0.0, 35.695396], [5.542805, -0.014078, 43.730211], [2.778817, 2.789341, 27.661964], [2.777526, 2.7775, 35.695396], [2.774368, 2.764196, 43.731456], [2.778003, 5.574764, 25.662796], [2.777396, 5.554937, 33.686279], [2.774864, 5.555565, 41.719989], [0.004317, 2.79649, 25.654644], [0.00015, 2.777437, 33.686163], [-0.001262, 2.777039, 41.719781], [2.760302, 0.080001, 21.690134], [2.778723, 0.004397, 29.670755], [2.777657, 6.3e-05, 37.704513], [2.767389, -0.020816, 45.719794], [5.555377, 2.782498, 29.670447], [5.554903, 2.777563, 37.704628], [5.560818, 2.755344, 45.719567]]}}, "run_times": ["r²SCAN relaxation of a strained layer in the DFT code, 4 runs (20 atoms): 25 to 77 s each on 16 vCPUs (AMD EPYC, Intel Xeon).", "r²SCAN bands and permittivity of a strained layer in the DFT code, 2 runs (20 atoms): 60 to 233 s each on 16 vCPUs (AMD EPYC, Intel Xeon).", "r²SCAN, HSE06, dielectric-dependent hybrid and spin–orbit levels of a strained layer in the DFT code, 2 runs (20 atoms): 92 to 115 s each on 16 vCPUs (AMD EPYC).", "r²SCAN relaxation of the superlattice (120 atoms): 534 s on 16 vCPUs (Intel Xeon)."]}